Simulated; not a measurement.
{"material": "amorphous Si₅₀Ca₂₇Al₂₃ oxide", "nominal_atomic_percent": {"Al": 8.8, "Ca": 10.33, "O": 61.76, "Si": 19.12}, "how_its_cells_were_made": "The learned potential PET-MAD-S 1.6 cooled 6 melts of about 99 atoms (starting temperature 3700 to 4300 K) at 81 to 95 K/ps, with its pressure corrected to DFT's, to 45% of their starting temperature, and then to 300 K in a few ps. VASP, in r²SCAN+rVV10 without spin, then relaxed each glass's atoms and volume at 0 K. Springs kept the hot anions from pairing. So fast a quench leaves more disorder than a real glass has, and the composition may really crystallise or unmix.", "cell": "Number 2 of 6. One cell's values scatter about the glass's.", "atoms_in_the_cell": {"Al": 10, "Ca": 10, "O": 63, "Si": 19}, "structure": {"method": "A learned potential's quench, last relaxed in r²SCAN+rVV10 by our DFT code.", "cubic_cell_side_angstrom": 11.17, "positions_angstrom": {"Al": [[3.79, 1.8, 7.11], [6.88, 7.71, 2.16], [9.82, 3.14, 7.68], [9.8, 9.01, 1.96], [2.51, 5.49, 10.25], [3.89, 0.49, 2.57], [3.74, 3.21, 4.43], [2.04, 0.76, 4.6], [7.7, 5.14, 3.32], [8.8, 10.18, 8.33]], "Ca": [[10.19, 3.18, 3.89], [1.6, 8.86, 3.56], [1.78, 8.92, 10.96], [5.11, 5.5, 0.72], [6.72, 10.43, 3.51], [5.15, 11.12, 9.73], [1.98, 3.35, 1.8], [10.44, 6.01, 9.85], [6.69, 3.44, 5.88], [0.85, 0.06, 7.61]], "O": [[4.88, 3.96, 3.34], [9.95, 0.94, 0.55], [6.69, 8.03, 3.9], [3.16, 1.03, 0.96], [2.82, 8.49, 1.74], [9.31, 6.69, 6.37], [10.69, 10.25, 2.84], [9.55, 2.46, 6.06], [3.03, 1.91, 3.5], [3.68, 3.11, 8.28], [0.1, 2.31, 8.34], [5.59, 1.35, 2.99], [10.47, 9.36, 0.37], [7.09, 10.52, 8.16], [5.87, 3.28, 1.16], [0.42, 1.41, 3.97], [6.91, 7.57, 6.65], [9.19, 0.44, 4.45], [5.88, 4.63, 7.77], [5.0, 0.6, 7.49], [0.12, 5.23, 5.38], [4.01, 9.46, 10.83], [8.12, 3.42, 8.07], [4.62, 2.75, 5.83], [1.03, 11.08, 10.91], [1.8, 7.04, 9.68], [1.18, 9.28, 8.62], [7.3, 1.2, 6.23], [2.3, 4.16, 4.44], [8.07, 8.98, 1.94], [5.38, 7.8, 1.24], [6.55, 1.57, 10.35], [4.08, 5.45, 9.44], [7.97, 6.04, 8.62], [2.97, 0.66, 9.35], [4.74, 7.11, 5.34], [10.83, 3.09, 1.79], [6.85, 4.3, 10.26], [4.91, 10.23, 2.07], [10.28, 3.35, 10.38], [2.37, 1.18, 6.28], [10.58, 7.68, 2.81], [10.42, 6.02, 0.77], [6.96, 5.61, 4.88], [7.39, 3.35, 3.47], [1.19, 4.6, 9.49], [2.9, 5.05, 0.68], [9.44, 5.27, 3.24], [0.57, 10.47, 5.23], [0.51, 6.95, 7.43], [2.96, 7.83, 7.26], [3.51, 5.32, 6.82], [2.21, 6.79, 4.95], [6.14, 10.17, 5.58], [10.35, 4.78, 7.76], [8.91, 8.43, 8.31], [9.54, 11.1, 6.99], [7.07, 5.99, 1.97], [9.92, 10.85, 9.46], [2.83, 10.68, 3.67], [0.83, 5.55, 2.92], [8.32, 2.92, 0.79], [1.52, 2.4, 10.75]], "Si": [[4.27, 9.0, 1.19], [2.32, 0.94, 10.76], [8.88, 0.96, 5.98], [1.42, 5.46, 4.42], [10.53, 6.12, 2.34], [3.41, 6.77, 6.13], [10.57, 10.85, 10.92], [4.24, 4.58, 8.1], [6.31, 11.09, 6.83], [8.24, 7.24, 7.48], [10.69, 5.93, 6.7], [1.64, 7.83, 8.23], [5.96, 2.89, 2.75], [9.88, 2.57, 0.63], [7.22, 4.59, 8.71], [6.92, 2.86, 11.13], [0.58, 3.13, 9.66], [6.35, 7.12, 5.18], [10.78, 11.17, 4.13]]}}, "density": {"method": "The volume that VASP's r²SCAN+rVV10 gave after the learned potential's quench.", "known_error": "It was 4% from the measured density (root mean square) in 45 oxide glasses and dense films.", "g_per_cm3": 2.64}, "thermal_conductivity": {"method": "Calculated by the harmonic theory of Allen and Feldman, in r²SCAN+rVV10 without spin, by our plane-wave PAW DFT code. That relaxed the cell's atoms again at its volume, to 0.003 eV/Å, and found its force constants by perturbation theory, at 500 eV and Γ. They were interpolated to 4×4×4 wavevectors, with the long-ranged forces of the Born charges. A mode's diffusivity sums its couplings to the others by the heat flux, and we gave that sum's delta function a Gaussian's standard deviation of 1.3 meV, which is four spacings of the lower half of the modes. The modes have Bose–Einstein statistics, and the structure is frozen at every temperature. Anharmonicity, the long free paths of sound waves, any electrons' heat and a film's interfaces are left out.", "known_error": "It usually reads low, and it failed its check on films. For about 55 bulk oxide glasses at room temperature, it gave a median 0.8 of the measured value, and 0.65 to 1.1 for eight in ten. About a quarter of those were measured as diffusivities, which we multiplied by our own heat capacities. For 19 oxide and nitride films the median was 0.8 too, but that range was 0.5 to 1.6, and it predicted the changes between one laboratory's films no better than assuming none. In–Zn and In–Ga–Zn oxides read 0.45 to 0.75, and no oxide of Hf or Zr could be checked. Other temperatures are nearly unchecked, and the cold values can be much lower still, as Si₃N₄'s was at 100 K.", "at_300_k_w_per_m_k": 0.886, "along_x_y_and_z_at_300_k_w_per_m_k": [1.02, 0.814, 0.823], "by_temperature_w_per_m_k": {"100 K": 0.45, "150 K": 0.625, "200 K": 0.743, "250 K": 0.826, "300 K": 0.886, "400 K": 0.967, "500 K": 1.02, "600 K": 1.05}}, "dielectric_response": {"method": "Perturbation theory in r²SCAN+rVV10 by our DFT code, on a shifted 2×2×2 mesh, with the ions' part from the harmonic modes at Γ. One soft mode can dominate that part in a cell.", "known_error": "These weren't themselves checked against measurements. In 356 oxide cells both constants were a median 2% above those of a method in VASP, whose static constant erred by about 25% against measured oxides. That one was 1.6 to 1.8 times too high for five of nine films with much La or Zr, and only 0.4 to 0.6 of the four highest measured constants, those of Nb₂O₅, SrTa₂O₆, LaLuO₃ and a bismuth borate.", "electronic_dielectric_constant": 2.5, "static_dielectric_constant": 8.15, "mean_born_charges_e": {"Al": 2.64, "Ca": 2.35, "O": -1.73, "Si": 3.1}}, "run_times": ["r²SCAN+rVV10 relaxation, perturbation theory with a field and Allen–Feldman sums in our DFT code (102 atoms): 482 s on 16 vCPUs (AMD EPYC)."]}